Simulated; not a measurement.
{"defect": "interstitial Zn", "place": "2.7 Å into the amorphous In₃GaZn₂O₈ from interface 2, amorphous In₃GaZn₂O₈ over amorphous HfO₂", "stack": "amorphous HfO₂ on amorphous In₃GaZn₂O₈", "series": ["interstitial Zn in a stack of amorphous HfO₂ on amorphous In₃GaZn₂O₈, by its depth at interface 2, amorphous In₃GaZn₂O₈ over amorphous HfO₂"], "model": "The clean cell has 260 atoms and is 11.0 × 11.0 Å in the plane. It repeats 14 Å of amorphous In₃GaZn₂O₈ and 12 Å of amorphous HfO₂, with no vacuum. The periodic stack has 14 Å of amorphous In₃GaZn₂O₈ and 12 Å of amorphous HfO₂, with two abrupt interfaces and no hydrogen. Both glasses were melted and quenched together, with walls to keep their cations from mixing, on the learned potential NEP89, and then annealed on the learned potential PET-MAD, while a restraint kept the layers from polarising along the normal. This one was chosen from 8 that r²SCAN relaxed, by their energies, gaps, built-in fields and odd coordinations. It was quenched as InGaZnO₄, and In then replaced half of the Ga, evenly in depth and on the sites with more neighbours. r²SCAN aged it by keeping whichever of 812 local disturbances lowered it, and relaxed its atoms and its period at a fixed area. The glass rearranged on that replacement, with atoms moving by up to 2.3 Å, so a site may have other neighbours than in the InGaZnO₄ stack. The disorder of so small a cell leaves a built-in field of about 0.4 V/nm in the amorphous In₃GaZn₂O₈, in r²SCAN. It is one model of many possible local structures.", "method": "Plane-wave PAW DFT in our DFT code, with waves that fade out about a cutoff of 510 eV and end at 561, the one k-point (¼, ¼, ¼) and 0.01 eV of Gaussian smearing. The meta-GGA r²SCAN and the screened hybrid HSE06 each relaxed all the atoms, at a fixed lattice. The learned potential PET-MAD, which knows no charge, relaxed 82 starts near this site and proposed 24 forms. Rough neutral single points, and then the relaxed states' orbitals, suggested which charges could be stable with the Fermi level between about -0.2 and 2.5 eV on HSE06's scale below. No charge past ±4 was tried, nor past ±2 in a cell that differs from the clean one only by an O atom or an added H. r²SCAN relaxed the likeliest forms, and some that were built by rule, with the charge +2, +1 or 0. In each charge that it held, it also relaxed any new form among the lowest two that another learned potential found from those forms and 32 or more distortions. That search had two rounds, whose starts and forms are counted together, repeats included. The second had more and other distortions, and handed up to twice as many forms to r²SCAN. HSE06 relaxed the lowest of them and further starts, with the charge +2 or +1. Each charge's lowest state was then solved again, in every functional, with a free spin and a search for lower electronic states. A charge counts only if it stays at the defect. Its periodic images are removed by this study's own solution of Komsa and Pasquarello's model, with a Gaussian charge and a fitted dipole between layers of calculated permittivity, lined up at the far atoms. As a check, HSE06 relaxed each state again in a cell of twice the area, without that search. A layer's band edges are calculated apart, in the same functional on a k-mesh, and lined up by the potential at its inner atoms. They are the bulk material's, and lack a thin layer's confinement, though a monolayer's are those of the lone sheet. A crystal's have r²SCAN's shift from spin–orbit coupling, which nothing else has, and a glass's lie in the tails of its bands. No energy has vibrations or temperature.", "known_errors": "Against 10 measured levels of dangling bonds at Si and SiC under SiO₂, HSE06 was 0.58 eV off on average (28% of the gap). That failed our check, as it did no better between like cases than predicting no change. On Si its +1/0 levels were on average 0.31 eV too low (28%), and its 0/−1 levels 0.13 eV too high (12%). On SiC those of a C adatom over a second-layer C, which may not be the measured centre, were 2.01 eV too high (62%). Against 46 measured levels of main-group defects in bulk crystals, placed in the middle of such stacks' channels, HSE06 gave a value for 43, and was 0.13 eV off on average (7% of the gap). That missed our marks, but beat predicting no change between like cases. Against 24 measured levels of transition metals placed likewise, HSE06 was 0.18 eV off on average (13% of the gap). That passed our check. Against 9 measured levels in insulators, which are less surely assigned, HSE06 gave a value for 7, and was 0.54 eV off on average (8% of the insulator's calculated gap), mostly too low. That missed our marks, but beat predicting no change between like cases. Against 36 measured valence offsets at insulators, HSE06 was 0.73 eV off on average (36% of their size), mostly too low. That missed our marks, but beat predicting no change between like cases. HSE06's isotropic hyperfine couplings were a median of 22% from 9 measured ones. That missed our marks, but beat predicting no change between like cases. A 4×4 k-mesh moved r²SCAN's formation energies of seven defects by up to 0.03 eV (about 1%) in a stack on Si that is 12 Å wide, and a Si vacancy's by 0.18 eV (about 5%) in one of 11 Å. The search for forms had one round unless the method says two, and it can miss a lower one, above all in a glass. After one round, a harder search put some charge over 0.1 eV lower in r²SCAN in 18 of 70 random defects, by 0.55 eV on average (19% of those formation energies) and up to 1.3. After two, a third round did so in 8 of 50 others, by 0.47 eV on average (23% of those formation energies) and up to 1.0. A state with fewer than two unpaired electrons had our DFT code's light search for lower electronic states, and its standard one lowered none of 180 such states. In 139 defects, VASP's r²SCAN levels on the same structures differed by 0.02 eV on average (0.8% of the first layer's HSE06 gap).", "notes": ["None of the other charges that were tried gave HSE06 a deep level in that range. This cell can't show a shallow level."], "conventions": "Edges, levels and orbitals count from each functional's own valence edge of amorphous In₃GaZn₂O₈, where that layer comes nearest to the defect. A formation energy has the Fermi level there, and exchanges atoms with hcp Zn. A solid element has its r²SCAN structure, a dense k-mesh, and no spin unless it's Cr, Mn, Fe, Co or Ni. A hybrid's energy for a metal is a doubtful zero, as the program often warned there of an unstable state, and its search lowered Co and Ni by 0.1 to 0.3 eV an atom. Atoms keep their numbers in the clean stack. The near atoms' places count from the defect's centre, with z across the layers. Each is at its periodic image nearest that, so a bond may cross the cell's edge. An IAO charge is an atom's charge in our DFT code's intrinsic atomic orbitals.", "band_edges_eV": {"HSE06": {"amorphous In₃GaZn₂O₈": {"valence": 0.0, "conduction": 2.26}, "amorphous HfO₂": {"valence": -0.07, "conduction": 5.48}}, "HISS": {"amorphous In₃GaZn₂O₈": {"valence": 0.0, "conduction": 3.19}, "amorphous HfO₂": {"valence": -0.07, "conduction": 6.28}}, "TASK": {"amorphous In₃GaZn₂O₈": {"valence": 0.0, "conduction": 2.07}, "amorphous HfO₂": {"valence": -0.25, "conduction": 5.06}}, "r²SCAN": {"amorphous In₃GaZn₂O₈": {"valence": 0.0, "conduction": 1.18}, "amorphous HfO₂": {"valence": -0.17, "conduction": 4.27}}}, "lowest held charges as the Fermi level rises through the gap of amorphous In₃GaZn₂O₈": {"HSE06": ["+2"], "HISS": ["+2"], "TASK": ["+2"], "r²SCAN": ["+2"]}, "charge_states": [{"charge": "+2", "formation_energy_eV": {"HSE06": -4.88, "HISS": -6.07, "r²SCAN": -3.31}, "in_HSE06": {"net_spin_moment_mu_B": 0, "atoms": [{"atom": "Zn261", "bonds_angstrom": {"O230": 1.944, "O77": 1.961, "O134": 1.967, "O231": 1.987}, "bond_angles_degrees": [85.3, 88.5, 115.5, 115.6, 124.9, 131.9], "iao_charge": 1.51}, {"atom": "Zn44", "bonds_angstrom": {"O186": 1.916, "O110": 1.964, "O67": 1.985, "O231": 2.09}, "bond_angles_degrees": [86.4, 93.0, 101.7, 110.4, 112.1, 141.4], "iao_charge": 1.5, "iao_charge_in_the_clean_stack": 1.53}, {"atom": "O134", "bonds_angstrom": {"Zn261": 1.967, "In35": 2.151, "In38": 2.158, "In40": 2.202}, "bond_angles_degrees": [89.3, 94.0, 95.9, 98.5, 145.4, 149.3], "iao_charge": -0.94, "iao_charge_in_the_clean_stack": -0.93}, {"atom": "O67", "bonds_angstrom": {"Zn44": 1.985, "Hf152": 2.011, "Hf141": 2.131}, "bond_angles_degrees": [101.9, 106.0, 138.8], "iao_charge": -0.92, "iao_charge_in_the_clean_stack": -0.84}, {"atom": "Hf145", "bonds_angstrom": {"O258": 2.041, "O184": 2.045, "O204": 2.047, "O224": 2.142, "O225": 2.165, "O219": 2.167}, "iao_charge": 1.57, "iao_charge_in_the_clean_stack": 1.57}], "new_bonds_angstrom": {"Zn44–O67": 1.98, "O77–Zn261": 1.96, "O134–Zn261": 1.97, "O230–Zn261": 1.94, "O231–Zn261": 1.99}, "broken_bonds_angstrom": {"Zn44–O134": 3.24, "O67–Hf145": 2.89}, "largest_move_of_a_host_atom_angstrom": {"within 5 Å": 1.23, "beyond": 0.16}, "included_correction_for_periodic_images_eV": 0.16, "near_atoms_angstrom": {"Zn261": [0.0, 0.0, 0.0], "O230": [0.33, 1.53, -1.15], "O77": [0.16, 0.0, 1.95], "O134": [-1.89, -0.5, 0.21], "O231": [1.5, -0.86, -0.98], "Zn44": [-0.04, -1.37, -2.31], "In35": [-2.46, 1.34, -0.73], "O103": [-1.41, 2.46, 0.87], "O186": [-1.15, 0.13, -2.74], "In32": [2.55, 1.26, -0.92], "In40": [-1.53, -1.66, 2.05], "O206": [0.71, -2.53, 1.58], "In24": [2.15, -0.84, 2.06], "Zn50": [0.07, 3.25, -0.28], "In1": [-0.57, 1.77, 2.7], "O110": [-0.09, -3.1, -1.38], "In13": [1.71, -2.94, -0.29], "In38": [-3.52, -1.68, -0.59], "O67": [1.22, -1.75, -3.79], "Hf152": [2.96, -1.07, -3.04], "Hf141": [0.08, -1.59, -5.58], "O204": [0.9, -4.72, -3.94], "O224": [3.76, -2.29, -4.46], "Hf145": [2.6, -4.05, -4.86], "O225": [3.41, -5.07, -3.14], "O184": [1.69, -2.79, -6.19], "O219": [1.76, 5.41, -6.13], "O258": [4.29, -4.98, -5.53]}}, "change of HSE06's formation energy in a cell of twice the area, eV": -0.04, "higher_forms_without_the_electronic_search": {"r²SCAN": [{"eV_higher": 0.85, "net_spin_moment_mu_B": 0, "new_bonds_angstrom": {"In27–O240": 2.17, "In35–O186": 2.27, "In35–O230": 2.2, "Zn44–O67": 2.07, "Zn49–O99": 2.23, "Zn54–O96": 2.09, "O103–Zn261": 2.04, "O122–Zn261": 1.96, "O134–Zn261": 2.05, "O234–Zn261": 1.89}, "broken_bonds_angstrom": {"In27–O207": 3.06, "In35–O234": 2.75, "Zn44–O134": 3.65, "Zn50–O103": 2.41, "Zn54–O234": 2.85, "O67–Hf145": 2.99}}]}}], "charges_tried_and_not_held": {"HSE06": {"+1": "an electron lay in the stack's own empty states, wholly or in part"}, "r²SCAN": {"+1": "an electron lay in the stack's own empty states, wholly or in part", "0": "an electron lay in the stack's own empty states, wholly or in part"}}, "agreement_of_the_functionals": {"formation_energies_of_one_sign": "1 of 1"}, "run_times": ["r²SCAN relaxation in our DFT code, 10 runs (260 to 261 atoms): 135 to 583 s each on 16 vCPUs (AMD EPYC, AMD EPYC 9755, Intel Xeon).", "search of the defect's forms with the learned potential PET-MAD, 2 runs (261 atoms): 386 to 415 s each on 16 vCPUs (AMD EPYC).", "r²SCAN single point with a search for lower states in our DFT code, 2 runs (260 to 261 atoms): 209 to 506 s each on 32 vCPUs (AMD EPYC, AMD EPYC 9755).", "r²SCAN rough single points on the proposed forms in our DFT code, 3 runs (261 atoms): 195 to 250 s each on 16 vCPUs (AMD EPYC, Intel Xeon).", "relaxations with a learned potential, and not DFT, 2 runs (261 atoms): 8 to 16 s each on one shared H100.", "HSE06 relaxation in our DFT code (260 atoms): 35 s on one H200.", "HSE06 single point with a search for lower states in our DFT code (260 atoms): 1,199 s on 32 vCPUs (AMD EPYC).", "HSE06 relaxation in our DFT code (261 atoms): 826 s on 32 vCPUs (Intel Xeon).", "HSE06 relaxation in our DFT code, 4 runs (261 to 521 atoms): 40 to 57 s each on one H100.", "HSE06 single point with a search for lower states in our DFT code (261 atoms): 64 s on one H100.", "HISS single point with a search for lower states in our DFT code (261 atoms): 83 s on one H100.", "HISS single point with a search for lower states in our DFT code (260 atoms): 1,479 s on 32 vCPUs (AMD EPYC).", "TASK single point with a search for lower states in our DFT code (261 atoms): 19 s on one H100.", "TASK single point with a search for lower states in our DFT code (260 atoms): 177 s on 32 vCPUs (AMD EPYC).", "r²SCAN relaxation in our DFT code (260 atoms): 17 s on one H100."]}